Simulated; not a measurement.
{"formula": "TiV6Fe2", "space_group": "C2/m", "property": "relaxed structure and formation energy", "method": {"name": "r²SCAN", "program": "dft", "known_error": "On magnetic metals in our tests, it missed measured formation enthalpies by 0.08 eV per atom and volumes by 2% on average. Its competing phases and elements may have used any of our builds. Put on one zero, their energies agreed within 0.13 meV per atom in nine of ten, but about one magnetic run in fifty ended in another state."}, "notes": ["A learned potential took the relaxation's first steps, and DFT finished it. No distortion of lower symmetry was looked for, except any that an order of spins or orbitals brings, so the crystal may be unstable against one.", "The hull is built from a list of measured and predicted phases of these elements, in the same method. Most of those were relaxed by a learned potential and then loosely by DFT, which in a few left the potential's cell as it was.", "In our tests the cohesive energies of 22 transition metals missed by 0.4 eV per atom on average, and a compound carries its elements' errors in proportion.", "The states at the Fermi level are averaged over about 0.1 eV.", "A label such as V1 counts that element's sites, in the structure's order.", "The formation energy is relative to ω-Ti (lower in r²SCAN than its usual form), bcc V and ferromagnetic bcc Fe.", "Our list of phases has no other structure of this formula, so none was compared.", "r²SCAN puts the magnetic metals Cr, Fe and Co too low in energy beside many of their compounds, so one that has been made can seem unstable, most of all where that element is among its competing phases. In our tests, the formation energies of CoSb, Co₂P, Zr₂Co, HfCo₂, FeGe, FeSi and Cr₃Si lay about 0.1 to 0.2 eV per atom above measured ones, but those of Pt's alloys with Cr or Fe (CrPt₃, FePt, FePt₃ and Fe₃Pt) lay about as far below.", "r²SCAN can give a metal moments that are too large, or that the real one lacks, and can choose the wrong order."], "caution": "Some of these results are doubtful; see the notes after them.", "structure": {"cell": {"a": 9.46, "b": 2.954, "c": 8.875, "beta": 110.55}, "sites": [["Ti", "2a", 0, 0, 0], ["V", "4i", -0.0006, 0, 0.6692], ["V", "4i", 0.324, 0, 0.1152], ["V", "4i", 0.3311, 0, 0.4416], ["Fe", "4i", 0.333, 0, 0.7727]], "relaxed_in": "r²SCAN", "before_relaxation": {"source": "a calculated one from the Alexandria database", "space_group": "C2/m", "cell": {"a": 9.446, "b": 2.935, "c": 8.882, "beta": 110.1}, "sites": [["Ti", "2a", 0, 0, 0], ["V", "4i", 0.0005, 0, 0.6687], ["V", "4i", 0.3245, 0, 0.1147], ["V", "4i", 0.3307, 0, 0.4422], ["Fe", "4i", 0.335, 0, 0.7752]]}}, "values": {"formation_energy_eV_per_atom": -0.06, "energy_above_hull_meV_per_atom": 31, "cohesive_energy_eV_per_atom": 4.73, "band_gap_eV": 0.0, "states_at_fermi_level_per_eV_per_atom": 0.78, "unenhanced_sommerfeld_coefficient_mJ_per_K2_per_mol_of_atoms": 1.83, "density_g_per_cm3": 6.65, "volume_Å3_per_atom": 12.9, "magnetic_order": "antiferromagnetic", "kind_of_order_is_decided_in_this_method": false, "net_moment_μB_per_formula_unit": 0.0, "dimensions_of_bonding": 3, "is_polar": false, "nearest_neighbours_Å": {"V–Fe": 2.48, "V–V": 2.51, "Ti–Fe": 2.55}, "neighbours": {"Ti": "4 Fe at 2.55 Å, 8 V (4 at 2.68, 2 at 2.87 and 2 at 2.93 Å) and 2 Ti at 2.95 Å", "V1": "10 V (6 at 2.53 to 2.61 and 4 at 2.93 to 3.01 Å), 3 Fe (2 at 2.55 and 1 at 2.96 Å) and 1 Ti at 2.93 Å", "V2": "7 V (4 at 2.51 to 2.53 and 3 at 2.87 to 2.95 Å), 4 Fe (2 at 2.53, 1 at 3.04 and 1 at 3.07 Å) and 3 Ti (2 at 2.68 and 1 at 2.87 Å)", "V3": "3 Fe (2 at 2.48 and 1 at 2.93 Å) and 11 V at 2.56 to 2.99 Å", "Fe": "10 V (6 at 2.48 to 2.55 and 4 at 2.93 to 3.07 Å), 2 Ti at 2.55 Å and 2 Fe at 2.95 Å"}, "lowest_mixture_of_other_formulas": [{"formula": "V17Fe", "space_group": "Cmmm", "share_of_atoms": 0.429, "formation_energy_eV_per_atom": -0.027, "structure_is_from": "our own calculations"}, {"formula": "V3Fe", "space_group": "P4/mmm", "share_of_atoms": 0.349, "formation_energy_eV_per_atom": -0.085, "structure_is_by_analogy": true}, {"formula": "TiFe", "space_group": "Pm-3m", "share_of_atoms": 0.222, "formation_energy_eV_per_atom": -0.228, "structure_is_from": "the Materials Project"}], "energy_above_that_mixture_meV_per_atom": 31}, "notes_on_the_results": {"notes": ["The magnetic order is undecided, since the lowest states are too close to rank with confidence."]}, "run_times": {"relaxation_and_ground_state": ["The learned potential PET-OMat, first guess at the structure, which DFT may not use (9 atoms): 9 s on 4 vCPUs (AMD EPYC).", "r²SCAN single point (9 atoms, 108 k-points, spin-polarised): 63 s on 4 vCPUs (AMD EPYC).", "r²SCAN single point, 4 runs (9 atoms, spin-polarised, light settings): from 32 s (432 k-points) to 2.4 min (392 k-points) on 16 vCPUs (AMD EPYC), summing to 4.6 min.", "r²SCAN relaxation, 8 runs: from 16 s (9 atoms, 400 k-points, 6 steps) to 86 s (18 atoms, 480 k-points, spin-polarised, 5 steps) on 16 vCPUs (AMD EPYC), summing to 5.4 min.", "r²SCAN single point (9 atoms, 432 k-points, light settings): 19 s on 4 vCPUs (AMD EPYC).", "r²SCAN single point, 67 runs: from 10 s (9 atoms, 432 k-points, spin-polarised, light settings) to 96 s (18 atoms, 216 k-points, spin-polarised, light settings) on 16 vCPUs, summing to 29 min.", "r²SCAN single point with band energies (18 atoms, 480 k-points, bands at 311 k-points, spin-polarised): 1.8 min on 16 vCPUs (AMD EPYC).", "Together these used 11 vCPU-hours."]}}